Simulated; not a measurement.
{"formula": "HfZn2Ga5", "space_group": "C2/m", "property": "relaxed structure and formation energy", "method": {"name": "r²SCAN", "program": "dft", "known_error": "On alloys and other crystals with few anions or none in our tests, it missed measured formation enthalpies by 0.05 eV per atom and volumes by 1.5% on average. Its competing phases and elements may have used any of our builds. Put on one zero, their energies agreed within 0.13 meV per atom in nine of ten, but about one magnetic run in fifty ended in another state."}, "notes": ["DFT took every step of the relaxation. No distortion of lower symmetry was looked for, except any that an order of spins or orbitals brings, so the crystal may be unstable against one.", "The values with spin–orbit coupling rest on a further run, with no atom moved. All the others leave it out.", "The hull is built from a list of measured and predicted phases of these elements, in the same method. Most of those were relaxed by a learned potential and then loosely by DFT, which in a few left the potential's cell as it was.", "In our tests the cohesive energies of 22 transition metals missed by 0.4 eV per atom on average, and a compound carries its elements' errors in proportion.", "The states at the Fermi level are averaged over about 0.1 eV.", "A label such as Ga1 counts that element's sites, in the structure's order.", "The formation energy is relative to hcp Hf, hcp Zn and α-Ga.", "Our list of phases has no other structure of this formula, so none was compared."], "values": {"formation_energy_eV_per_atom": -0.139, "energy_above_hull_meV_per_atom": 72, "cohesive_energy_eV_per_atom": 3.08, "band_gap_eV": 0.0, "states_at_fermi_level_per_eV_per_atom": 0.3, "unenhanced_sommerfeld_coefficient_mJ_per_K2_per_mol_of_atoms": 0.71, "density_g_per_cm3": 8.17, "volume_Å3_per_atom": 16.72, "magnetic_order": "none", "formation_energy_with_spin_orbit_eV_per_atom": -0.138, "band_gap_with_spin_orbit_eV": 0.0, "states_at_fermi_level_with_spin_orbit_per_eV_per_atom": 0.3, "dimensions_of_bonding": 3, "is_polar": false, "nearest_neighbours_Å": {"Zn–Ga": 2.48, "Hf–Ga": 2.77}, "neighbours": {"Hf": "12 Ga at 2.77 to 2.99 Å [cuboctahedron]", "Zn": "6 Ga at 2.48 to 3.15 Å and 4 Zn (2 at 2.63 and 2 at 2.95 Å)", "Ga1": "4 Hf at 2.77 Å and 8 Ga (2 at 2.89, 4 at 2.94 and 2 at 2.96 Å) [cuboctahedron]", "Ga2": "3 Zn (1 at 2.56 and 2 at 2.86 Å), 6 Ga (2 at 2.77, 2 at 2.78 and 2 at 2.94 Å) and 2 Hf at 2.94 and 2.99 Å", "Ga3": "3 Zn (1 at 2.48 and 2 at 3.15 Å), 6 Ga at 2.77 to 2.96 Å and 2 Hf at 2.90 Å"}, "shortest_distances_of_other_pairs_Å": {"Hf–Hf": 3.88}, "lowest_mixture_of_other_formulas": [{"formula": "HfZnGa2", "space_group": "P4/mmm", "share_of_atoms": 0.5, "formation_energy_eV_per_atom": -0.422, "structure_is_by_analogy": true}, {"formula": "Ga", "share_of_atoms": 0.375}, {"formula": "Zn", "share_of_atoms": 0.125}], "energy_above_that_mixture_meV_per_atom": 72}, "structure": {"cell": {"a": 17.433, "b": 3.879, "c": 3.961, "beta": 93.05}, "sites": [["Hf", "2a", 0, 0, 0], ["Zn", "4i", 0.258, 0, 0.28], ["Ga", "2d", 0, 0.5, 0.5], ["Ga", "4i", 0.1267, 0, 0.5396], ["Ga", "4i", 0.3763, 0, 0.9588]], "relaxed_in": "r²SCAN", "before_relaxation": {"source": "a calculated one from the Alexandria database", "space_group": "P-1", "cell": {"a": 3.916, "b": 4.027, "c": 8.982, "alpha": 86.8, "beta": 78.08, "gamma": 89.73}, "sites": [["Hf", "1a", 0, 0, 0], ["Zn", "2i", 0.2557, 0.267, 0.4915], ["Ga", "1e", 0.5, 0.5, 0], ["Ga", "2i", 0.1199, 0.5495, 0.7484], ["Ga", "2i", 0.3817, 0.9515, 0.2494]]}}, "notes_on_the_results": {"notes": ["The crystal's relaxation began in space group P-1 with 8 atoms in the primitive cell, and ended within 0.03 Å of the higher symmetry of space group C2/m.", "No lower state came from starting with parallel or opposed spins."]}, "run_times": {"relaxation_and_ground_state": ["The learned potential PET-MAD, first guess at the structure, which DFT may not use (8 atoms): 13 s on 4 vCPUs (AMD EPYC).", "r²SCAN single point, 12 runs (8 atoms): from 16 s (72 k-points, spin-polarised) to 21 s (288 k-points, light settings) on 4 vCPUs, summing to 3.7 min.", "r²SCAN single point, 14 runs (spin-polarised, light settings): from 10 s (8 atoms, 270 k-points) to 22 s (16 atoms, 144 k-points) on 16 vCPUs (AMD EPYC), summing to 3.6 min.", "r²SCAN relaxation, 6 runs (8 atoms): from 11 s (120 k-points, 5 steps) to 50 s (700 k-points, 9 steps) on 16 vCPUs (AMD EPYC), summing to 3.3 min.", "r²SCAN single point with band energies (8 atoms, 360 k-points, bands at 814 k-points): 20 s on 16 vCPUs (AMD EPYC).", "r²SCAN single point with density of states (8 atoms, 144 k-points, 1,152-point k-mesh for the density of states): 15 s on 16 vCPUs (AMD EPYC).", "r²SCAN+SOC single point with density of states (8 atoms, 144 k-points, 1,152-point k-mesh for the density of states): 53 s on 16 vCPUs (AMD EPYC).", "Together these used 2.5 vCPU-hours."]}}